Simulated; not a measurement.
{"formula": "HfGe", "space_group": "Fm-3m", "property": "thermal expansion", "method": {"name": "the quasi-harmonic approximation to first order (Grüneisen's relation), by finite displacements in r²SCAN", "program": "The DFT code for the forces and stresses, with our own scripts for the phonons and their sums", "known_error": "In our test of r²SCAN on 24 metals, mostly elements, the mean coefficient near 300 K was typically 10% from the measured one, and nine in ten were within 27%."}, "notes": ["The phonons are frozen waves at 12 special wavevectors, in supercells of up to 12 atoms, with the crystal pulled and pushed by up to 0.8%.", "The modes and the stiffness are kept as at 0 K, so above 300 K a real crystal's coefficient usually rises further than these do.", "The full quasi-harmonic approximation, which lets the crystal soften as it swells and here, as a simplification, takes each frequency as a straight line in the strain, is no surer than the first order.", "The listed modes are at the volume of 0 K, and their Grüneisen parameters are for pressure from all sides. A single mode's is less sure than a group's, above all at a low frequency.", "Left out are defects, melting and other changes of phase, and any anharmonicity beyond the modes' shift with strain.", "A mean coefficient is over the directions, and at one temperature unless a range is named. The bulk moduli are Reuss's bound. Those at 0 and 300 K are the static lattice's at those temperatures' volumes, so they have only the softening that comes from swelling. The modes are grouped by frequency, and their Grüneisen parameters are weighted by heat capacity. Those, the thermal pressures and any compliances are at the volume of 0 K with zero-point motion, and the mean coefficient is the thermal pressure over three times the modulus there.", "Wavevectors q are in the reciprocal axes of the conventional cell.", "The values leave out spin–orbit coupling."], "structure": {"cell": {"a": 5.417}, "sites": [["Hf", "4a", 0, 0, 0], ["Ge", "4b", 0.5, 0.5, 0.5]], "relaxed_in": "r²SCAN", "starting_structure": "a calculated one from the Open Quantum Materials Database"}, "values": {"mean_linear_expansion_at_300_K_1e-6_per_K": 7.7, "mean_linear_expansion_by_temperature_1e-6_per_K": {"100 K": 5.2, "200 K": 7.2, "300 K": 7.7, "400 K": 7.9, "500 K": 8.0, "700 K": 8.1, "1000 K": 8.1, "1300 K": 8.1}, "mean_linear_expansion_from_300_to_1000_K_1e-6_per_K": 8.0, "fully_quasi_harmonic_expansion_at_300_K_1e-6_per_K": 7.9, "mean_gruneisen_parameter_at_300_K": 1.4, "mean_frequency_by_half_of_the_modes_cm-1": {"lower": 99, "upper": 216}, "gruneisen_parameter_by_half_of_the_modes": {"lower": 1.3, "upper": 1.5}, "part_of_mean_expansion_by_half_of_the_modes_1e-6_per_K": {"lower": 3.6, "upper": 4.1}, "thermal_pressure_at_300_K_MPa_per_K": 2.8, "zero_point_swelling_percent_of_volume": 0.29, "volume_at_300_K_Å3_per_atom": 20.02, "density_at_300_K_g_per_cm3": 10.41, "static_bulk_modulus_GPa": 122, "bulk_modulus_at_0_K_GPa": 121, "bulk_modulus_at_300_K_GPa": 119, "heat_capacity_at_constant_pressure_at_300_K_J_per_K_mol_atoms": 24.0, "specific_heat_at_300_K_J_per_g_K": 0.191, "electrons_part_of_heat_capacity_J_per_K_mol_atoms": 0.1, "calculated_wavevectors": [{"at": "q = (1/6, 1/6, 1/6)", "percent_of_zone": 3.7, "modes_as_cm-1_and_gruneisen_parameter": [[50, 1.9], [50, 1.9], [68, 1.3], [213, 1.7], [213, 1.7], [215, 1.58]]}, {"at": "L", "percent_of_zone": 1.9, "modes_as_cm-1_and_gruneisen_parameter": [[112, 2.2], [112, 2.2], [157, 1.4], [200, 1.43], [200, 1.43], [227, 1.14]]}, {"at": "q = (1/3, 0, 0)", "percent_of_zone": 3.7, "modes_as_cm-1_and_gruneisen_parameter": [[38, 0.0], [38, 0.0], [93, 2.2], [214, 1.35], [218, 1.73], [218, 1.73]]}, {"at": "q = (1/2, 1/6, 1/6)", "percent_of_zone": 11.1, "modes_as_cm-1_and_gruneisen_parameter": [[73, 1.1], [75, 1.2], [125, 1.9], [210, 1.31], [213, 1.74], [220, 1.55]]}, {"at": "q = (2/3, 1/3, 1/3)", "percent_of_zone": 14.8, "modes_as_cm-1_and_gruneisen_parameter": [[107, 1.9], [110, 1.8], [137, 1.3], [204, 1.56], [210, 1.53], [227, 1.32]]}, {"at": "q = (1/2, 1/2, 1/6)", "percent_of_zone": 11.1, "modes_as_cm-1_and_gruneisen_parameter": [[85, 1.0], [112, 2.3], [144, 1.6], [203, 1.38], [214, 1.53], [226, 1.35]]}, {"at": "q = (1/3, 1/3, 0)", "percent_of_zone": 7.4, "modes_as_cm-1_and_gruneisen_parameter": [[50, -0.1], [87, 2.4], [113, 1.7], [209, 1.53], [220, 1.32], [220, 1.72]]}, {"at": "q = (5/6, 1/6, 1/6)", "percent_of_zone": 11.1, "modes_as_cm-1_and_gruneisen_parameter": [[88, 1.1], [92, 0.9], [100, 0.8], [211, 1.74], [219, 1.66], [222, 1.62]]}, {"at": "X", "percent_of_zone": 1.9, "modes_as_cm-1_and_gruneisen_parameter": [[78, 0.6], [78, 0.6], [80, 0.0], [217, 1.77], [217, 1.77], [221, 1.78]]}, {"at": "q = (2/3, 1/3, 0)", "percent_of_zone": 14.8, "modes_as_cm-1_and_gruneisen_parameter": [[72, 0.3], [108, 1.9], [126, 1.4], [209, 1.49], [219, 1.37], [222, 1.74]]}, {"at": "q = (5/6, 1/2, 1/6)", "percent_of_zone": 11.1, "modes_as_cm-1_and_gruneisen_parameter": [[93, 0.9], [97, 1.0], [133, 1.7], [210, 1.43], [218, 1.69], [225, 1.53]]}, {"at": "q = (1, 1/3, 0)", "percent_of_zone": 7.4, "modes_as_cm-1_and_gruneisen_parameter": [[80, 0.5], [83, 0.3], [117, 1.6], [215, 1.43], [221, 1.74], [225, 1.74]]}]}, "ground_state": {"method": "r²SCAN", "program": "dft", "energy_above_hull_meV_per_atom": 6, "magnetic_order": "none"}, "notes_on_the_results": {"notes": ["As a check, a set that samples the zone more coarsely (5 special wavevectors, in supercells of up to 8 atoms) gives a mean coefficient of 7.6 × 10⁻⁶/K and a mean Grüneisen parameter of 1.40, both at 300 K. Both sets were chosen by the learned potentials PET-OMAD and PET-OMat, which give 7.8 and 8.9 × 10⁻⁶/K for the mean coefficient at 300 K, on structures that the potentials relaxed and DFT didn't.", "In the coarser set of wavevectors, the Grüneisen parameters of the groups of modes differ by up to 0.01, and their mean frequencies by up to 1%.", "Modes with a negative Grüneisen parameter cancel under 1% of what the rest adds to the mean coefficient. In the coarser set that share is 0%.", "In DFT the crystal has no imaginary mode at the wavevectors that were calculated for these numbers, near the volume that zero-point motion gives it. The electrons are smeared by 0.25 eV, which can hide an instability that comes from states near the Fermi level. The crystal is stable throughout the zone in the learned potentials PET-OMAD and PET-OMat, on structures that the potentials relaxed and DFT didn't. But in the learned potential PET-MAD, which relaxes the structure in place of DFT, the crystal has an imaginary mode of 58i cm⁻¹ at rest or under a slight strain. None of the distortions that DFT tried, which a separate search in learned potentials chose and which were frozen in with nothing relaxed, lowers its energy by as much as 0.3 meV per atom. If it has a very soft mode after all, so few wavevectors miss what that adds.", "A separate calculation of its harmonic spectrum, by frozen waves, found no imaginary mode at its own wavevectors."]}, "run_times": {"this_property": ["The learned potential PET-OMAD, relaxation, and quasi-harmonic phonons in supercells (2-atom unit cell): 30 s on 4 vCPUs (AMD EPYC).", "The learned potential PET-MAD, relaxation, and quasi-harmonic phonons in supercells (2-atom unit cell): 37 s on 4 vCPUs (AMD EPYC).", "The learned potential PET-OMat, relaxation, and quasi-harmonic phonons in supercells (2-atom unit cell): 30 s on 4 vCPUs (AMD EPYC).", "The learned potential PET-MAD, search for soft phonons and shears in small supercells, with nothing relaxed (2-atom unit cell, 11 irreducible q-points): 20 s on 4 vCPUs (AMD EPYC).", "The learned potential PET-OMat, search for soft phonons and shears in small supercells, with nothing relaxed (2-atom unit cell, 11 irreducible q-points): 17 s on 4 vCPUs (AMD EPYC).", "r²SCAN single point, 32 runs: from 7 s (2 atoms, 17×17×17 k-mesh) to 81 s (8 atoms, 216 k-points) on 4 vCPUs, summing to 20 min.", "r²SCAN single point, 32 runs (12 atoms): from 8 s (112 k-points) to 48 s (144 k-points) on 16 vCPUs, summing to 12 min.", "Together these used 4.6 vCPU-hours."]}}